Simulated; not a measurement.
{"property": "core-level binding energies and their shifts (XPS)", "surface": "bare NiSi(010), in the setting Pnma, whose b is the shortest axis", "species": "AcOH (acetic acid), adsorbed whole. 1 of its O is bonded to 1 Si of the surface; 1 of its C is bonded to 1 Si of the surface; 1 of its O is bonded to 1 Ni of the surface.", "structure_from": "r²SCAN+rVV10 in our DFT code relaxed it, after a search with a learned potential. It's the lowest structure found in which the adsorbate stays whole, but the search also met a lower product of a reaction. In that functional it lies at -1.95 eV from the clean slab and the free adsorbate.", "series": ["Core levels after adsorption of the carboxylic acids, RCOOH, on bare NiSi(010), in the setting Pnma, whose b is the shortest axis, changing the group R", "Core levels after adsorption of AcOH on bare silicides and aluminides, changing the compound"], "slab": "The slab was cut from the bulk crystal, with 5 atomic layers. The lowest 2 are held at the bulk's places. Here its cell has 40 Ni, 40 Si, 2 C, 2 O and 4 H in all, on 1.13 nm², which makes 0.89 of the added species per nm². This five-layer slab takes a (1×2) distortion of up to 0.5 Å, which is calculated and not a measured one, and an adsorbate can change it. The clean face is metastable, as a rearranged form of a slab of 80 atoms lies about 0.1 eV lower in r²SCAN+rVV10.", "definition": "A binding energy is the energy that takes one electron out of that atom's core shell, with the other electrons relaxed and the nuclei held, as in the main line of an X-ray photoelectron spectrum (XPS). It counts from the Fermi level. For a shift from a gas, the clean face's work function is added. A shift is this line less the other, so that a positive one is a higher binding energy. Its initial-state part is the change in the depth of the shell's Kohn–Sham level without a hole, and its final-state part is the rest, which is negative where the hole is better screened. Satellites, multiplets and vibrations are left out.", "method": "Plane-wave PAW DFT in VASP 6.6.1, in r²SCAN, RPBE and PBEsol, all on that one structure, with a cutoff of 450 eV, real-space projectors, Gaussian smearing of 0.15 eV, a shifted 3×3 mesh, and the Coulomb kernel cut off across the vacuum. The PAW files are Ni, Si_GW, C, O and H. Each energy is the difference of two self-consistent total energies, with and without the hole (ΔSCF). The hole is spherical and has no spin, and the rest of the core is frozen. The runs have no spin. The electron goes to the Fermi level. Our own classical correction, for a charge and its mirror image with the calculated dipole, takes out the repulsion of the hole's periodic images. Charges are Bader's, from critic2, and count the hole's own. They're only a rough guide to a shift, since a hole makes its atom's basin swell, and the border between two atoms of one element moves easily. So a species' gain of Bader electrons overstates what the hole draws from the slab, most of all where its atom is bonded to the surface. A bond here is a distance within about 0.4 Å of the sum of two covalent radii.", "scale": "The calculation gives only differences, so each functional is made to match one measured line of each element, which no shift depends on: O 1s at 539.9 eV in H2O gas (as given by Ozaki et al., 2016); C 1s at 290.84 eV in CH4 gas (as given by Wang and Chong, 2025); Ni 2p3/2 at 852.8 eV from the Fermi level in NiAl (as given by Hsu et al., 1988); Si 2p3/2 at 107.1 eV in SiH4 gas (our estimate from the 107.3 eV that Ozaki et al., 2016 give for Si 2p, which we take for the doublet's centre).", "known_errors": "Our lab check was on faces of metals, clean and with atoms or small molecules. r²SCAN missed 19 measured shifts of the substrate's own top atoms by 0.07 eV on average, or 20% of their mean size (RPBE by 0.06 eV and PBEsol by 0.06 eV), and by 0.1 at most, and had the right sign in 15 of the 15 of 0.2 eV or more. It missed 34 binding energies by 0.20 eV on average, or 0.05% (RPBE by 0.26 eV and PBEsol by 0.27 eV), and by 0.7 at most. In a change of those from one species or surface to another it missed by 0.29 eV, or 23% of the changes' mean size. That met our own marks. It had no case like this one, with such a species on this sort of substrate, so these values' errors may be larger. The scale of Ni is set in a metallic crystal, and carries over to other materials less well. On such scales r²SCAN's binding energies of gases were off from measurements by -0.1 to +0.1 eV for Sn, -1.2 to -0.3 eV for Ti, -1.1 to -0.3 eV for Cr, +0.3 to +0.4 eV for Fe and +0.2 to +0.9 eV for Co (at most 0.3%), and no other element was tested. A distance between such a line and another element's has that error too, and shifts between like compounds should be surer. On the molecules by which we chose the PAW files, r²SCAN's shifts differed on average from those of all-electron PySCF, whose whole core relaxes, by 0.03 eV for O (2%; 8 molecules; 0.05 eV in the final-state part alone), 0.05 eV for C (1%; 10 molecules; 0.03 eV in the final-state part alone), 0.08 eV for Ni (8%; 3 molecules; 0.23 eV in the final-state part alone) and 0.18 eV for Si (7%; 6 molecules; 0.11 eV in the final-state part alone). In tests on Al, Cu or Ru, a line moved by 0.02 eV on average and 0.07 at most with the holes twice as far apart, at the same coverage (6 holes, in PBEsol); by 0.01 eV on average and 0.02 at most with a finer k-mesh (6 holes, in PBEsol); by 0.04 eV on average and 0.14 at most with a cutoff of 600 eV and exact projectors (6 holes, in r²SCAN). At the top of a tall species the holes' distance moved one by 0.11 eV. No thicker slab of a metal was tested. No shift of a surface species from a free molecule was checked against measurements, and such a one also has the error of the face's vacuum level. The lines are for this coverage, and include the field of the species in the other cells. In three PBEsol tests outside metals, a quarter of the coverage moved a line by 0.14 to 0.37 eV, or 14 to 27% of the species' change to the vacuum level. A line also depends on its structure: bonds 0.02 Å shorter moved one molecule's Hf 4f by 0.22 eV.", "substrate": {"about": "Its own lines are of a hole in a supercell of 96 atoms of the bulk crystal, at the slab's calculated lattice. The scales' crystals have lattices of their own, so even a pure metal's line can differ a little from the one that sets its scale.", "binding_energy_eV": {"Ni 2p3/2": {"r²SCAN": 853.74, "RPBE": 853.68, "PBEsol": 853.66}, "Si 2p3/2": {"r²SCAN": 99.57, "RPBE": 99.68, "PBEsol": 99.77}}, "clean_face's_work_function_eV": {"r²SCAN": 4.72, "RPBE": 4.54, "PBEsol": 4.73}, "work_function_with_the_species_in_r²SCAN_eV": 4.47}, "lines": [{"line": "O 1s", "atom": "O1", "which_is": "O in AcOH, bonded to C, and to Si of the surface", "atoms_like_it_with_itself": 1, "bond_lengths_ang": {"C": [1.4], "surface Si": [1.68]}, "height_over_the_clean_face's_outermost_heavy_atom_ang": 1.5, "binding_energy_eV": {"r²SCAN": 531.61, "RPBE": 531.59, "PBEsol": 531.75}, "shifts": [{"from": "free AcOH's O bonded to C", "eV": {"RPBE": -1.97, "PBEsol": -1.78}, "initial-state_part_in_r²SCAN_eV": 1.34, "final-state_part_in_r²SCAN_eV": -3.2}], "in_r²SCAN": {"bader_charge_without_and_with_the_hole_e": [-1.4, -0.84], "species'_gain_of_bader_electrons_with_the_hole": 0.43, "correction_for_the_hole's_images_already_included_eV": -0.02}}, {"line": "C 1s", "atom": "C2", "which_is": "C in AcOH, bonded to 2 O and C, and to Si of the surface", "atoms_like_it_with_itself": 1, "bond_lengths_ang": {"O": [1.4, 1.49], "C": [1.5], "surface Si": [1.99]}, "height_over_the_clean_face's_outermost_heavy_atom_ang": 1.7, "binding_energy_eV": {"r²SCAN": 286.84, "RPBE": 286.79, "PBEsol": 286.92}, "shifts": [{"from": "free AcOH's C bonded to 2 O and C", "eV": {"r²SCAN": -3.69, "RPBE": -3.64, "PBEsol": -3.51}, "initial-state_part_in_r²SCAN_eV": 0.01, "final-state_part_in_r²SCAN_eV": -3.7}], "in_r²SCAN": {"bader_charge_without_and_with_the_hole_e": [0.42, -0.26], "species'_gain_of_bader_electrons_with_the_hole": 0.5, "correction_for_the_hole's_images_already_included_eV": -0.03}}, {"line": "O 1s", "atom": "O3", "which_is": "O in AcOH, bonded to H and C, and to Ni of the surface", "atoms_like_it_with_itself": 1, "bond_lengths_ang": {"H": [0.97], "C": [1.49], "surface Ni": [2.07]}, "height_over_the_clean_face's_outermost_heavy_atom_ang": 1.9, "binding_energy_eV": {"r²SCAN": 532.68, "RPBE": 532.68, "PBEsol": 532.76}, "shifts": [{"from": "free AcOH's O bonded to H and C", "eV": {"r²SCAN": -2.74, "RPBE": -2.79, "PBEsol": -2.65}, "initial-state_part_in_r²SCAN_eV": 0.44, "final-state_part_in_r²SCAN_eV": -3.18}], "in_r²SCAN": {"bader_charge_without_and_with_the_hole_e": [-1.16, -0.77], "species'_gain_of_bader_electrons_with_the_hole": 0.45, "correction_for_the_hole's_images_already_included_eV": -0.03}}, {"line": "C 1s", "atom": "C4", "which_is": "C in AcOH, bonded to 3 H and C", "atoms_like_it_with_itself": 1, "bond_lengths_ang": {"H": [1.09, 1.09, 1.09], "C": [1.5]}, "height_over_the_clean_face's_outermost_heavy_atom_ang": 2.9, "binding_energy_eV": {"r²SCAN": 284.72, "RPBE": 284.79, "PBEsol": 284.73}, "shifts": [{"from": "free AcOH's C bonded to 3 H and C", "eV": {"r²SCAN": -2.14, "RPBE": -2.17, "PBEsol": -2.09}, "initial-state_part_in_r²SCAN_eV": 0.0, "final-state_part_in_r²SCAN_eV": -2.14}], "in_r²SCAN": {"bader_charge_without_and_with_the_hole_e": [0.13, -1.09], "species'_gain_of_bader_electrons_with_the_hole": 0.37, "correction_for_the_hole's_images_already_included_eV": -0.13}}, {"line": "Ni 2p3/2", "atom": "Ni5", "which_is": "surface Ni bonded to 4 Si, and to O of the species", "atoms_like_it_with_itself": 1, "bond_lengths_ang": {"Si": [2.21, 2.29, 2.31, 2.33], "species O": [2.07]}, "height_over_the_clean_face's_outermost_heavy_atom_ang": 0.1, "binding_energy_eV": {"r²SCAN": 852.78, "RPBE": 852.73, "PBEsol": 852.73}, "shifts": [{"from": "the substrate's own line", "eV": {"r²SCAN": -0.96, "RPBE": -0.94, "PBEsol": -0.93}, "initial-state_part_in_r²SCAN_eV": -0.9, "final-state_part_in_r²SCAN_eV": -0.06}], "in_r²SCAN": {"bader_charge_without_and_with_the_hole_e": [-0.34, 0.03], "correction_for_the_hole's_images_already_included_eV": 0.0}}, {"line": "Si 2p3/2", "atom": "Si6", "which_is": "surface Si bonded to 4 Ni and Si, and to C of the species", "atoms_like_it_with_itself": 1, "bond_lengths_ang": {"Ni": [2.31, 2.35, 2.35, 2.35], "Si": [2.55], "species C": [1.99]}, "height_over_the_clean_face's_outermost_heavy_atom_ang": 0.0, "binding_energy_eV": {"r²SCAN": 99.18, "RPBE": 99.29, "PBEsol": 99.4}, "shifts": [{"from": "the substrate's own line", "eV": {"r²SCAN": -0.39, "RPBE": -0.39, "PBEsol": -0.37}, "initial-state_part_in_r²SCAN_eV": -0.38, "final-state_part_in_r²SCAN_eV": -0.01}], "in_r²SCAN": {"bader_charge_without_and_with_the_hole_e": [0.9, -0.01], "correction_for_the_hole's_images_already_included_eV": 0.0}}, {"line": "Si 2p3/2", "atom": "Si7", "which_is": "surface Si bonded to 4 Ni and Si, and to O of the species", "atoms_like_it_with_itself": 1, "bond_lengths_ang": {"Ni": [2.28, 2.39, 2.39, 2.4], "Si": [2.48], "species O": [1.68]}, "height_over_the_clean_face's_outermost_heavy_atom_ang": 0.1, "binding_energy_eV": {"r²SCAN": 99.88, "RPBE": 99.93, "PBEsol": 100.03}, "shifts": [{"from": "the substrate's own line", "eV": {"r²SCAN": 0.31, "RPBE": 0.26, "PBEsol": 0.26}, "initial-state_part_in_r²SCAN_eV": 0.09, "final-state_part_in_r²SCAN_eV": 0.22}], "in_r²SCAN": {"bader_charge_without_and_with_the_hole_e": [1.04, 0.37], "correction_for_the_hole's_images_already_included_eV": 0.0}}], "agreement_of_the_functionals": {"shifts_whose_sign_they_agree_on": 7, "shifts_whose_sign_they_disagree_on": 0, "their_mean_span": "0.10 eV, or 6% of the shifts' mean size"}, "clean_face's_top_atoms'_binding_energies_in_r²SCAN_eV": ["Si bonded to 4 Ni and Si, 0.0 Å deep: 98.99", "Ni bonded to 4 Si, 0.0 Å deep: 852.90", "Si bonded to 5 Ni, 0.0 Å deep: 99.49", "Ni bonded to 5 Si, 0.1 Å deep: 852.82", "Ni bonded to 6 Si, 1.4 Å deep: 853.49", "Si bonded to 6 Ni and Si, 1.7 Å deep: 99.35", "Ni bonded to 6 Si, 2.0 Å deep: 853.55"], "structure": {"about": "In Å, with z along the outward normal. The atoms with lines are numbered, and the rest of the species and the slab's nearest atoms follow.", "cell_ang": [[10.179, 0.0, 0.0], [0.0, 11.095, 0.0], [0.0, 0.0, 21.0]], "atoms": ["O1 0.00 0.00 0.00", "C2 0.87 1.07 0.19", "O3 0.04 2.29 0.38", "C4 1.70 0.84 1.42", "Ni5 0.09 3.32 -1.41", "Si6 1.73 1.69 -1.49", "Si7 -0.62 -0.66 -1.42", "H 2.32 1.72 1.62", "H 2.35 -0.02 1.26", "H 1.06 0.64 2.28", "H -0.84 1.98 0.65", "Si 1.05 4.25 -3.16", "Ni -2.36 -2.12 -1.57", "Si -1.31 2.45 -2.99", "Si -0.66 5.52 -1.53", "Ni 0.25 0.81 -3.09", "Ni 2.77 0.19 -2.97", "Ni 2.67 3.83 -1.66", "Ni -2.26 0.24 -2.89", "Ni 0.13 -2.93 -1.64", "Si 1.13 -1.39 -3.02", "Si 3.68 2.36 -3.00", "Ni -2.39 3.94 -1.62", "Si -3.23 1.80 -1.51", "Si -1.43 -3.25 -3.21", "Si 1.87 1.37 -4.76", "Si -0.71 -0.36 -4.77", "Ni 0.17 2.88 -4.81", "Si 4.38 -0.75 -1.53", "Ni 2.66 -2.14 -1.58"]}, "run_times": ["the ground state of a slab in VASP, in PBEsol and then RPBE and then r²SCAN (88 atoms): 1,284 s on 16 vCPUs (AMD EPYC).", "a core hole of a slab in VASP, in PBEsol and then RPBE and then r²SCAN, 7 runs (88 atoms): 1,193 to 2,426 s each on 16 vCPUs (AMD EPYC, Intel Xeon)."]}